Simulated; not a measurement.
{"step": "WOCl2* → WCl2* + O*", "face": "W(110)", "about": "Part of a network of reactions for the thermal atomic layer deposition of W on itself. The slab was cut from the crystal at rev-vdW-DF2's lattice (a = 3.172 Å), and is 6.7 Å thick, with its lowest 50% of atoms held. In rev-vdW-DF2's tests of this slab with Cl, CO and an adatom, a finer k-mesh than the energies' moved an energy of adsorption by up to 0.04 eV (2.1%), a wider cell (where the site was the same) by 0.010 eV (0.5%), and more held layers by 0.02 eV (0.8%), where the percentages are of those energies' mean size.", "method": "Plane-wave PAW DFT in our DFT code. rev-vdW-DF2 made the structures and vibrations, from starts that learned potentials proposed, and r²SCAN+rVV10, optB88-vdW and RPBE are single points on those structures. optB88-vdW is close kin to rev-vdW-DF2, so their agreement shows little, and RPBE has no dispersion, so it binds large fragments too weakly. A star marks what is adsorbed. Each fragment is alone in its cell on a clean face, where a film that grows is crowded and rough. Energies are electronic, with no zero-point energy unless they say so. The slab is W64, with its lowest 32 atoms held, in a cell of 1.14 nm² by 25 Å, with a dipole correction. Its k-mesh is 3×3 for structures and 3×3 for energies, which are extrapolated from a Gaussian smearing of 0.2 eV. Each energy had a search for lower electronic states. rev-vdW-DF2's also tested for a magnet, and the other methods have spin only where it found one. Wavenumbers are with the slab held still, so by the reduced mass the stretch of a bond to one of its atoms is too low, by up to about half where that atom is much the lighter. Reactants and products are each at their lowest found, and apart, from runs that aren't among those timed here. Atoms count as bonded within 1.22 times the sum of their covalent radii plus 0.1 Å, and hollows of different stacking aren't told apart.", "search": "The learned potential PET-MAD began 18 scans and 40 guesses with the bonds half made, and refined the lowest, which it also tried at 24 other places. Another learned potential climbed from 32 copies of the lowest tops. A second search began from a low pose of WOCl2* that DFT had relaxed, and DFT also tried pulling that apart. DFT tried 3 of the lowest paths, and a lower one may exist. Moves between sites and conformers are taken to be faster than the step. One calculator jumped between all these structures, which is the likely cause of any warning on its trajectory's energy.", "known_errors": ["Against 15 barriers of small molecules on Ru, Rh, Ir and NiAl, derived from measurements (three are those of functionals that match molecular beams, one of them RPBE), the mean absolute error was 0.41 eV (46% of the mean size) in rev-vdW-DF2, 0.50 (55%) in r²SCAN+rVV10, 0.35 (39%) in optB88-vdW and 0.16 (18%) in RPBE. On average rev-vdW-DF2 put the 7 from the gas 0.56 eV (77%) too low, the 5 splittings on the surface 0.29 eV (31%) too low and the 3 recombinations 0.28 eV (22%) too high. In rev-vdW-DF2, 29 differences between them of over 0.2 eV (0.87 on average) were 58% off, and 86% had the right sign. So rev-vdW-DF2 missed our pass mark (0.2 eV and 25%, with differences under 50% off and 85% right in sign). RPBE met it. Trends between faces are barely tested. No measured case had a halogen, a precursor or a large ligand, or was on Mo or a silicide.", "In all 26 whole reactions that were checked against tabulated enthalpies (of metal halides, carbonyls and RuO₄), all four methods put the way from the gaseous precursor to the film too far uphill, by a mean 1.6 to 1.9 eV a molecule (47% to 57% of the mean size). Their spread doesn't show this error, and how it's shared among the steps is unknown.", "A random 162 steps were searched again on PET-MAD alone, about three times as hard and from another seed. In rev-vdW-DF2 its top was over 0.1 eV lower (about 14% of a typical barrier) in 24, and that much higher in 11. Only 10 of the lower ones were converged saddles that lead to the products, and those were at most 0.5 eV lower.", "As a test of the program alone, VASP made r²SCAN+rVV10 single points on the same structures for 1099 steps of smaller fragments without spin. Its barriers differed from our DFT code's by a mean 0.004 eV (0.6% of their mean size), and by at most 0.03."], "outcome": "On the lowest proposed path DFT found no saddle, and its start relaxed straight to the products. The top is no stationary point: DFT relaxed it with its reacting coordinates held where PET-MAD's path was highest, and with springs on any other bond within the adsorbate that was about to part.", "top_above_the_reactants_eV": {"rev-vdW-DF2": 0.34, "r²SCAN+rVV10": 0.29, "optB88-vdW": 0.36, "RPBE": 0.48, "range": "0.19 eV, 52% of their mean size (0.07 eV without RPBE)"}, "reaction_energy_eV": {"rev-vdW-DF2": -0.92, "r²SCAN+rVV10": -0.95, "optB88-vdW": -0.89, "RPBE": -0.72, "range": "0.23 eV, 26% of their mean size (0.06 eV without RPBE)", "signs": "agree"}, "rates": {"about": "By transition-state theory, at kT/h over the highest in free energy of the top and the two sides, with no tunnelling, diffusion or count of equivalent paths. Where two fragments meet, a constant is per site, and is to be multiplied by both coverages. The adsorbate's atoms vibrate harmonically on a rigid slab, with imaginary modes and those under 50 cm⁻¹ raised to that, which understates the entropy of what is loosely bound.", "°C": [200, 300, 400], "forward": {"rev-vdW-DF2_zero_point_change_to_the_top_eV": -0.01, "rev-vdW-DF2_prefactor_over_the_top_at_300_°C_per_s": "1.5e+12", "log10_rate_constant_per_s": {"rev-vdW-DF2": [8.7, 9.3, 9.7], "r²SCAN+rVV10": [9.2, 9.7, 10.1], "optB88-vdW": [8.5, 9.1, 9.6], "RPBE": [7.1, 8.0, 8.6], "range": [2.1, 1.7, 1.5], "range_without_RPBE": [0.7, 0.6, 0.5]}}, "backward": {"rev-vdW-DF2_zero_point_change_to_the_top_eV": -0.01, "rev-vdW-DF2_prefactor_over_the_top_at_300_°C_per_s": "4.2e+12", "log10_rate_constant_per_s": {"rev-vdW-DF2": [-0.6, 1.7, 3.3], "r²SCAN+rVV10": [-0.5, 1.8, 3.5], "optB88-vdW": [-0.5, 1.8, 3.4], "RPBE": [0.0, 2.2, 3.7], "range": [0.6, 0.5, 0.4], "range_without_RPBE": [0.1, 0.1, 0.2]}}}, "in_rev-vdW-DF2": {"apart": {"WOCl2*": "W to 4 W; Cl to 1 W; O to 2 W", "WCl2*": "W to 4 W; Cl to 1 W (×2)", "O*": "O to 3 W"}, "along_the_path": {"top": {"eV_against_the_top_on_the_structures_mesh": 0.0, "parting_W1–O4_Å": 2.57, "bonded": "W to 3 W; Cl to 2 W; O to 3 W"}, "after": {"eV_against_the_top_on_the_structures_mesh": -0.37, "parting_W1–O4_Å": 3.3, "bonded": "W to 4 W; Cl to 3 W; O to 3 W"}}, "at_the_top": {"bonds_to_the_slab_Å": {"W1–W(s)": [2.49, 2.54, 2.84], "Cl2–W(s)": [2.61, 2.63], "O4–W(s)": [2.07, 2.08, 2.14]}, "own_bonds_Å": {"W1–Cl2": 2.39, "W1–Cl3": 2.3}, "bader_charge_e": -1.46, "bader_charges_e": {"W1": 0.78, "Cl2": -0.58, "Cl3": -0.54, "O4": -1.12}, "work_function_eV": {"clean": 5.02, "with_it": 5.29}, "d_band_centre_of_the_bonded_atoms_when_clean_eV": 0.0, "largest_move_of_a_slab_atom_Å": 0.14, "wavenumbers_cm-1": "20i 43 72 110 134 158 181 281 311 350 361 467", "structure_Å": "W1 0.00 0.00 1.98; Cl2 -2.37 -0.08 2.28; Cl3 0.99 0.16 4.05; O4 2.46 -0.33 1.30; W(s) -1.67 -1.30 0.08; W(s) 0.10 1.45 -0.05; W(s) 1.02 -1.33 0.07; W(s) -2.66 1.34 0.09; W(s) 2.82 1.31 0.09; W(s) 3.80 -1.31 0.05"}}, "run_times": ["a search for a fragment's poses with the learned potential PET-MAD (68 atoms): 290 s on 16 vCPUs (AMD EPYC).", "a search for a step's saddles with the learned potential PET-MAD, 2 runs (68 atoms): 641 to 800 s each on 16 vCPUs (Intel Xeon).", "rev-vdW-DF2 search for a saddle and its ends in our DFT code, with the learned potential PET-MAD choosing the steps, 4 runs (68 atoms): 1,351 to 6,324 s each on 16 vCPUs (Intel Xeon).", "rev-vdW-DF2 relaxation of a slab in our DFT code (64 atoms): 78 s on 16 vCPUs (Intel Xeon).", "rev-vdW-DF2 single point on a slab in our DFT code, with a search for lower electronic states, 3 runs (64 to 68 atoms): 122 to 322 s each on 16 vCPUs (AMD EPYC, Intel Xeon).", "r²SCAN+rVV10 single point on a slab in our DFT code, with a search for lower electronic states, 2 runs (64 to 68 atoms): 151 to 155 s each on 16 vCPUs (AMD EPYC).", "optB88-vdW single point on a slab in our DFT code, with a search for lower electronic states, 2 runs (64 to 68 atoms): 45 to 147 s each on 16 vCPUs (AMD EPYC, Intel Xeon).", "RPBE single point on a slab in our DFT code, with a search for lower electronic states, 2 runs (64 to 68 atoms): 29 to 56 s each on 16 vCPUs (AMD EPYC, Intel Xeon).", "searches for saddles and their ends with a learned potential, and not DFT (68 atoms): 8 s on one shared H100.", "rev-vdW-DF2 force constants of an adsorbate by finite differences in our DFT code (68 atoms): 1,112 s on 16 vCPUs (Intel Xeon)."]}